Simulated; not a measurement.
{"formula": "Nb2FePdSn2", "space_group": "I-42d", "property": "relaxed structure and formation energy", "method": {"name": "r²SCAN", "program": "dft", "known_error": "On alloys and other crystals with few anions or none in our tests, it missed measured formation enthalpies by 0.05 eV per atom and volumes by 1.5% on average. Its competing phases and elements may have used one too. Put on one zero, their energies agreed within 0.13 meV per atom in nine of ten, but about one magnetic run in fifty ended in another state."}, "notes": ["A learned potential took the relaxation's first steps, and DFT finished it. No distortion of lower symmetry was looked for, except any that an order of spins or orbitals brings, so the crystal may be unstable against one.", "The values with spin–orbit coupling rest on a further run, with no atom moved. All the others leave it out.", "The hull is built from a list of measured and predicted phases of these elements, in the same method. Most of those were relaxed by a learned potential and then loosely by DFT, which in a few left the potential's cell as it was.", "In our tests the cohesive energies of 22 transition metals missed by 0.4 eV per atom on average, and a compound carries its elements' errors in proportion.", "Our list of phases has no other structure of this formula, so none was compared.", "r²SCAN puts the magnetic metals Cr, Fe and Co too low in energy beside many of their compounds, so one that has been made can seem unstable, most of all where that element is among its competing phases. In our tests, the formation energies of CoSb, Co₂P, Zr₂Co, HfCo₂, FeGe, FeSi and Cr₃Si lay about 0.1 to 0.2 eV per atom above measured ones, but those of Pt's alloys with Cr or Fe (CrPt₃, FePt, FePt₃ and Fe₃Pt) lay about as far below.", "In an intermetallic compound, boride, carbide or silicide of a transition metal, the gap in r²SCAN can be too wide as well as too narrow."], "caution": "Some of these results are doubtful; see the notes after them.", "structure": {"cell": {"a": 6.101, "c": 12.091}, "sites": [["Nb", "8d", 0.2289, 0.25, 0.125], ["Fe", "4a", 0, 0, 0], ["Pd", "4b", 0, 0, 0.5], ["Sn", "8d", 0.7554, 0.25, 0.125]], "relaxed_in": "r²SCAN", "before_relaxation": {"source": "a calculated one from the Open Quantum Materials Database", "space_group": "I-42d", "cell": {"a": 6.138, "c": 12.151}, "sites": [["Nb", "8d", 0.2297, 0.25, 0.125], ["Fe", "4a", 0, 0, 0], ["Pd", "4b", 0, 0, 0.5], ["Sn", "8d", 0.7563, 0.25, 0.125]]}}, "values": {"formation_energy_eV_per_atom": -0.224, "energy_above_hull_meV_per_atom": 48, "cohesive_energy_eV_per_atom": 4.92, "band_gap_eV": 0.66, "gap_is_direct": false, "least_direct_gap_eV": 0.81, "density_g_per_cm3": 8.64, "volume_Å3_per_atom": 18.75, "magnetic_order": "none", "formation_energy_with_spin_orbit_eV_per_atom": -0.224, "band_gap_with_spin_orbit_eV": 0.65, "least_direct_gap_with_spin_orbit_eV": 0.81, "dimensions_of_bonding": 3, "is_polar": false, "nearest_neighbours_Å": {"Nb–Fe": 2.56, "Fe–Sn": 2.62, "Pd–Sn": 2.65}, "neighbours": {"Nb": "2 Fe at 2.56 Å, 2 Pd at 2.71 Å and 6 Sn at 2.89 to 3.21 Å", "Fe": "4 Nb at 2.56 Å and 4 Sn at 2.62 Å", "Pd": "4 Sn at 2.65 Å and 4 Nb at 2.71 Å", "Sn": "2 Fe at 2.62 Å, 2 Pd at 2.65 Å and 6 Nb at 2.89 to 3.21 Å"}, "lowest_mixture_of_other_formulas": [{"formula": "PdSn", "space_group": "Pnma", "share_of_atoms": 0.333, "formation_energy_eV_per_atom": -0.503, "structure_is_from": "the Materials Project"}, {"formula": "Nb3Sn", "space_group": "Pm-3n", "share_of_atoms": 0.296, "formation_energy_eV_per_atom": -0.226, "structure_is_from": "the Materials Project"}, {"formula": "Nb6Sn5", "space_group": "Immm", "share_of_atoms": 0.204, "formation_energy_eV_per_atom": -0.183, "structure_is_from": "the Materials Project"}, {"formula": "Fe", "share_of_atoms": 0.167}], "energy_above_that_mixture_meV_per_atom": 48}, "notes_on_the_results": {"notes": ["With a gap as narrow as this crystal's, r²SCAN can put the wrong valley lowest, as it does in Ge.", "The formation energy is relative to bcc Nb, ferromagnetic bcc Fe, fcc Pd (ferromagnetic in r²SCAN, unlike the real metal; the moments lower it by about 10 meV per atom) and grey Sn.", "No moments survive from a start with parallel spins.", "The band gap is indirect, from a point near k = (0.47, 0.47, 0.59) to a point near k = (0, 0, 0.81). The least direct gap lies at Γ. Here k is in the reciprocal axes of the conventional cell."]}, "run_times": {"relaxation_and_ground_state": ["The learned potential PET-OMat, first guess at the structure, which DFT may not use (12 atoms): 11 s on 4 vCPUs (AMD EPYC).", "r²SCAN single point, 4 runs (12 atoms): from 13 s (75 k-points) to 28 s (6×6×6 k-mesh) on 4 vCPUs (AMD EPYC), summing to 94 s.", "r²SCAN relaxation (12 atoms, 75 k-points, 6 steps): 26 s on 4 vCPUs (AMD EPYC).", "r²SCAN single point with band energies, 3 runs (12 atoms, 5×5×5 k-mesh): from 20 s (bands at 20 k-points) to 44 s (bands at 71 k-points) on 4 vCPUs (AMD EPYC), summing to 87 s.", "r²SCAN+SOC single point with band energies (12 atoms, 75 k-points, bands at 9 k-points): 26 s on 16 vCPUs (AMD EPYC).", "Together these used 21 vCPU-minutes."]}}